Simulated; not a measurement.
{"formula": "Cu2SiTe3", "space_group": "Cc", "property": "piezoelectric response", "method": {"name": "r²SCAN+rVV10, from the Berry phases and stresses of strained cells, the Born charges and the vibrations at Γ, at 0 K, with the response to a field in r²SCAN", "program": "dft", "known_error": "In our tests of r²SCAN on three crystals like wurtzite, d₃₃ was 2 to 20% from the measured one, and a soft crystal's coefficients, or those whose electrons' and atoms' parts largely cancel, can be much further off."}, "notes": ["The coefficients are the independent ones of one domain, in Voigt's notation, with x along a and y in the plane of a and b. e is for a held strain, and d for a free crystal. Both change sign in the inverted crystal.", "The remaining notes are on the crystal's structure and ground state.", "The ground state's two gaps alone don't show whether spin–orbit coupling has inverted the bands.", "r²SCAN+rVV10 puts Cu's and Ag's filled d levels too high, so such a compound's gap is typically 0.6 to 1.1 eV too narrow, and can close.", "With spin–orbit coupling a gap in r²SCAN+rVV10 is usually too narrow, unless the bands are inverted, so it needn't be nearer the real one than the gap without."], "caution": "Some of these results are doubtful; see the notes after them.", "structure": {"cell": {"a": 7.191, "b": 12.532, "c": 7.208, "beta": 108.97}, "sites": [["Cu", "4a", 0, 0.0851, 0], ["Cu", "4a", 0.0127, 0.2534, 0.5045], ["Si", "4a", 0.0219, 0.415, 0.0201], ["Te", "4a", 0.3799, 0.084, 0.1345], ["Te", "4a", 0.3858, 0.2481, 0.6329], ["Te", "4a", 0.391, 0.4151, 0.1265]], "relaxed_in": "r²SCAN+rVV10", "starting_structure": "a calculated one from the Materials Project"}, "values": {"largest_longitudinal_e_C_per_m2": 0.24, "largest_longitudinal_d_pC_per_N": 2.9, "largest_shear_d_pC_per_N": 3.9, "size_of_hydrostatic_d_pC_per_N": 0.9, "largest_longitudinal_g_mV_m_per_N": 18.3, "largest_thickness_coupling_k2_percent": 0.3, "largest_shear_thickness_coupling_k2_percent": 0.4, "largest_clamped_film_e31f_C_per_m2": 0.14, "largest_harvesting_figure_GPa": 0.13, "e_C_per_m2": {"e11": -0.02, "e12": 0.08, "e13": -0.02, "e15": -0.04, "e24": -0.03, "e26": 0.08, "e31": -0.04, "e32": -0.06, "e33": 0.24, "e35": -0.01}, "d_pC_per_N": {"d11": -0.3, "d12": 0.8, "d13": -0.4, "d15": -1.2, "d24": -0.5, "d26": 2.4, "d31": -0.8, "d32": -1.2, "d33": 2.9, "d35": -0.6}, "elastic_constants_GPa": {"C11": 110, "C12": 41.5, "C13": 35.5, "C22": 110, "C23": 36.4, "C33": 109, "C44": 24.3, "C55": 23.7, "C66": 32.8, "C15": 9.7, "C25": -9.6, "C35": 0.2, "C46": -8.9}}, "ground_state": {"method": "r²SCAN+rVV10", "program": "dft", "energy_above_hull_meV_per_atom": 21, "magnetic_order": "none"}, "notes_on_the_results": {"notes": ["The longitudinal e is largest in size along (x, y, z) = (−0.04, 0.00, 1.00), at +0.24 C/m². Of that, +0.70 comes from the electrons with the atoms held, and −0.46 from the atoms' shifts.", "A plate's most nearly longitudinal thickness vibration has a coupling k² of up to 0.3%, with the plate's normal along (x, y, z) = (−0.04, 0.00, 1.00). Along it, the static permittivity with the cell held is 17.9, and the stiffness against stretching is 109 GPa. A shear thickness vibration's k² is up to 0.4%, with the normal along (x, y, z) = (−0.36, 0.53, 0.77). Its motion is along (x, y, z) = (0.38, −0.64, 0.67), with an e of 0.15 C/m² in size and a stiffness at zero field of 37.6 GPa. The static permittivity along that normal is 17.0.", "In a film that its substrate holds in the plane, the transverse coefficient e₃₁,f, which is the charge on its faces for a stretch in the plane, is up to 0.14 C/m² in size, with the film's normal along (x, y, z) = (−0.05, 0.00, 1.00). With that normal, e₃₁,f is −0.14 C/m² for a stretch along (x, y, z) = (0.00, 1.00, 0.00), against −0.12 for one across that. Of the −0.14, −0.58 comes from the electrons with the atoms held, and +0.44 from the atoms' shifts. The harvesting figure e₃₁,f²/ε is up to 0.13 GPa, with the normal along (x, y, z) = (−0.04, 0.00, 1.00), where the film's relative permittivity is 17.9.", "In size, the largest longitudinal d is 2.9 pC/N, along (x, y, z) = (−0.08, 0.00, 1.00). The largest voltage coefficient g of a plate with electrodes on its faces, which is d over the free crystal's permittivity, both along its normal, is 18.3 mV m/N, along (x, y, z) = (−0.06, 0.00, 1.00). The largest shear coefficient of any cut is 3.9 pC/N in size, with the field along (x, y, z) = (−0.35, 0.52, 0.78), and the shear in a plane that contains the field. The hydrostatic coefficient, which is the polarisation that an equal pressure on all sides gives, is 0.9 pC/N in size.", "The electrons' and the atoms' parts largely cancel, so e and the figures that follow from it are rough.", "Spin–orbit coupling may invert the bands, and these values, which leave it out, could then be far off.", "The remaining notes are on the crystal's structure and ground state.", "Only estimates put some other structures of this formula higher, so one may still be lower. They rest on stored DFT results in the DFT code's r²SCAN, shifted by a fit to the scale of the DFT code's r²SCAN+rVV10. Only the shift depends on structures that a learned potential relaxed."]}, "run_times": {"this_property": ["r²SCAN+rVV10 finite-difference Γ-point phonons with their ground state (12 atoms, 135 k-points): 18 s on one H100 GPU.", "r²SCAN DFPT permittivity and Born charges with their ground state (12 atoms, 135 k-points, further k-points of its own for the field's response): 14 min on 4 vCPUs (Intel Xeon 6975P-C).", "r²SCAN+rVV10 single point with Berry-phase polarisation, 6 runs (12 atoms, 7×7×7 k-mesh): 1.8 to 3.2 min each on 16 vCPUs, summing to 15 min.", "r²SCAN+rVV10 single point with Berry-phase polarisation, 3 runs (12 atoms, 7×7×7 k-mesh): 15 to 21 s each on one H100 GPU, summing to 58 s.", "Together these used 5.0 vCPU-hours and 75 s of an H100."]}}